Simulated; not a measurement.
{"formula": "K3YBi2S6", "space_group": "C2/m", "property": "spin–orbit splittings at the band edges", "method": {"name": "r²SCAN with spin–orbit coupling", "program": "dft", "known_error": "In our tests on 11 semiconductors with no atom heavier than tellurium, r²SCAN's split-off energies were typically 5% under the measured ones (in Carrier and Wei, arXiv:cond-mat/0403409), while its gaps are usually too narrow, and its spin splittings have had only one test against measurement (Sakano et al., arXiv:1205.3005)."}, "notes": ["The bands, and so the gap, were made self-consistent with spin–orbit coupling, with no atom moved.", "The crystal has an inversion, which with time reversal keeps every level twofold, so no band's spins are split.", "Coordinates of k are in the reciprocal axes of the conventional cell.", "The remaining notes are on the crystal's structure and ground state.", "Without spin–orbit coupling, the gap in r²SCAN+rVV10 of a compound of Pb, Bi or Po can be far wider than the real one, as it is in PbTe and Bi₂Te₃.", "With spin–orbit coupling a gap in r²SCAN+rVV10 is usually too narrow, so it needn't be nearer the real one than the gap without."], "structure": {"cell": {"a": 7.083, "b": 12.266, "c": 7.658, "beta": 107.96}, "sites": [["K", "2a", 0, 0, 0], ["K", "4g", 0, 0.3305, 0], ["Y", "2d", 0, 0.5, 0.5], ["Bi", "4h", 0, 0.1663, 0.5], ["S", "4i", 0.2446, 0, 0.7107], ["S", "8j", 0.2328, 0.3371, 0.7097]], "relaxed_in": "r²SCAN+rVV10", "starting_structure": "a calculated one from the Alexandria database"}, "values": {"r²SCAN_gap_without_the_coupling_eV": 2.5, "r²SCAN_gap_with_the_coupling_eV": 1.9, "valence_top_at": "zone-boundary point k = (0.5, 0.5, −0.5)", "conduction_bottom_at": "zone-boundary point k = (0, 0, 0.5)", "valence_spin_splitting_meV": 0, "valence_spin_splitting_coefficient_α_eV_Å": 0, "conduction_spin_splitting_meV": 0, "conduction_spin_splitting_coefficient_α_eV_Å": 0}, "ground_state": {"method": "r²SCAN+rVV10", "program": "dft", "energy_above_hull_meV_per_atom": 0, "magnetic_order": "none"}, "notes_on_the_results": {"notes": ["Without the coupling, neither edge is a threefold level that lies clear of the other bands, so no split-off energy is given."]}, "run_times": {"this_property": ["r²SCAN single point, 2 runs (12 atoms): 10 s (30 k-points) and 25 s (135 k-points) on 4 vCPUs (Intel Xeon).", "r²SCAN single point with band energies (12 atoms, 30 k-points, bands at 76 k-points): 5 s on 16 vCPUs (AMD EPYC).", "r²SCAN single point with band energies (12 atoms, 30 k-points, bands at 46 k-points): 23 s on 4 vCPUs (Intel Xeon).", "r²SCAN+SOC single point with band energies (12 atoms, 30 k-points, with a search for the band edges over many further k-points): 10 s on 16 vCPUs (Intel Xeon).", "Together these used 7.9 vCPU-minutes."]}}